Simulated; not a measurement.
{"formula": "RbSe2IO8", "space_group": "C2/m", "property": "Bader charges", "method": {"name": "r²SCAN, with Bader's analysis of the density", "program": "our DFT code", "known_error": "In our tests on over 100 crystals, our DFT code's and VASP's mean charges of an element differed by 0.01 e in the median, and by about 0.3 e at most, in perchlorates, where our DFT code's match a calculation with all the electrons."}, "notes": ["A Bader charge is not an oxidation state: in a salt it's usually smaller, and in an alloy it also counts how the atoms share the space.", "Our own script averages the atoms' charges, and gives any maximum of the density on a bond between two like atoms of a non-metal or metalloid to those atoms.", "The values leave out spin–orbit coupling.", "The remaining notes are on the crystal's structure and ground state.", "The gap in r²SCAN is typically 20 to 30% too narrow, by our tests."], "structure": {"cell": {"a": 11.367, "b": 5.458, "c": 7.366, "beta": 117.61}, "sites": [["Rb", "2a", 0, 0, 0], ["Se", "4i", 0.2061, 0, 0.67], ["I", "2d", 0, 0.5, 0.5], ["O", "4i", 0.1749, 0, 0.4328], ["O", "4i", 0.358, 0, 0.8452], ["O", "8j", 0.1253, 0.2366, 0.7187]], "relaxed_in": "r²SCAN", "starting_structure": "a calculated one from the Alexandria database"}, "values": {"mean_charges_e": {"Rb": 0.93, "Se": 2.9, "I": 1.73, "O": -1.06}, "mean_basin_volumes_Å3": {"Rb": 27.1, "Se": 8.4, "I": 22.9, "O": 16.8}}, "ground_state": {"method": "r²SCAN", "program": "our DFT code", "energy_above_hull_meV_per_atom": 30, "magnetic_order": "none"}, "run_times": {"this_property": ["Our DFT code, r²SCAN single point with Bader charges (12 atoms, 200 k-points): 30 s on 4 vCPUs (Intel Xeon)."]}}